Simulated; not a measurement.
{"formula": "Ce4C2I2Br3", "space_group": "C2/m", "property": "magnetic ground state among collinear orders", "method": {"name": "r²SCAN+rVV10", "program": "dft", "known_error": "On compounds of Ce, Yb and the actinides in our tests, it told rightly whether a magnet has a net moment or is an antiferromagnet in 29 of 41, and gave moments to 30 of 43 that have no magnetic order. Its competing phases and elements may have used any of our builds. Put on one zero, their energies agreed within 0.13 meV per atom in nine of ten, but about one magnetic run in fifty ended in another state."}, "notes": ["The moments are spins alone, and a site's is that within a sphere whose radius is about 0.4 of its atom's shortest bond.", "A label such as Ce1 counts that element's sites, in the structure's order.", "The values with spin–orbit coupling rest on a further run, with no atom moved and the spins started along c. All the others leave it out. A small change in Ce's spin doesn't show that the coupling matters little.", "The polarisation is averaged over about 0.1 eV.", "r²SCAN leaves the 4f electron of trivalent Ce at the Fermi level, which can make an insulator a metal. A partly filled 4f shell has several states in r²SCAN, and a calculation can end in one that is up to 0.1 eV per atom above the lowest.", "Without a U, r²SCAN+rVV10 can turn an insulating oxide or halide with moments into a metal.", "r²SCAN+rVV10 can give a metal moments that are too large, or that the real one lacks, and can choose the wrong order.", "The moment on Ce is the spin alone, without the orbital moment, which opposes the spin and is usually larger."], "caution": "Some of these results are doubtful; see the notes after them.", "structure": {"cell": {"a": 19.837, "b": 3.953, "c": 8.404, "beta": 104.5}, "sites": [["Ce", "4i", 0.1554, 0, 0.5987], ["Ce", "4i", 0.5015, 0, 0.7017], ["C", "4i", 0.0366, 0, 0.5219], ["I", "4i", 0.3335, 0, 0.6958], ["Br", "2a", 0, 0, 0], ["Br", "4i", 0.3412, 0, 0.1356]], "relaxed_in": "r²SCAN+rVV10", "starting_structure": "a calculated one, made by putting other elements into a structure from the Materials Project or the Crystallography Open Database and relaxing it with the learned potential PET-OMat"}, "values": {"magnetic_order": "ferrimagnetic", "kind_of_order_is_decided_in_this_method": false, "net_moment_μB_per_formula_unit": 0.21, "magnetisation_T": 0.008, "site_moments_μB": {"Ce1": 0.95, "Ce2": -1.0}, "spin_polarisation_at_fermi_level_percent": 17, "with_spin_orbit": {"sizes_of_spin_moments_μB": {"Ce": 0.96}, "net_spin_moment_μB_per_formula_unit": 0.19}, "without_it_on_the_same_k_points": {"sizes_of_spin_moments_μB": {"Ce": 0.97}, "net_spin_moment_μB_per_formula_unit": 0.2}, "list_of_orders_from_another_structure_or_filling": [{"order": "spins opposed in all of the Ce1–Ce2 pairs at 3.92 Å, all of the Ce2–Ce2 pairs at 5.02 Å, all at 6.39 Å and all of the Ce1–Ce2 pairs at 6.66 Å", "energy_meV_per_magnetic_atom": -39}, {"order": "spins opposed in half of the Ce1–Ce2 pairs at 3.92 Å, all of the Ce2–Ce2 pairs at 5.02 Å, none at 6.39 Å and all of the Ce1–Ce2 pairs at 6.66 Å", "energy_meV_per_magnetic_atom": -35}, {"order": "spins opposed in half of the Ce1–Ce2 pairs at 3.92 Å, all of the Ce2–Ce2 pairs at 5.02 Å, none at 6.39 Å and none of the Ce1–Ce2 pairs at 6.66 Å", "energy_meV_per_magnetic_atom": -35}, {"order": "the ground state's order (spins opposed in all of the Ce1–Ce2 pairs at 3.92 Å, none of the Ce2–Ce2 pairs at 5.02 Å, none at 6.39 Å and all of the Ce1–Ce2 pairs at 6.66 Å)", "energy_meV_per_magnetic_atom": -7.7}, {"order": "parallel spins", "energy_meV_per_magnetic_atom": 0}]}, "ground_state": {"method": "r²SCAN+rVV10", "program": "dft", "energy_above_hull_meV_per_atom": 5}, "notes_on_the_results": {"notes": ["By their coarse meshes of k-points, the list's energies can be several meV off.", "The runs in the list of orders had another structure, spin state or filling of the orbitals than the ground state, so their energies don't measure the coupling of its spins.", "The magnetic order is undecided, since the lowest states are too close to rank with confidence. One of them has a net moment of 4.5 μB per formula unit, and the values are for another. Spins are parallel out to 3.38 Å, and opposed in all of the Ce1–Ce2 pairs at 3.91 Å and in none of the Ce1–Ce1 pairs at 3.95 Å. The pairs that I or Br bridges at over 140° are Ce–Br–Ce at 6.40 Å (180°), all parallel; and Ce–I–Ce at 6.70 Å (167°), all opposed.", "This is the lowest state found from 27 collinear starts. The list's distances and energies, per Ce, are from rougher runs with fewer k-points, on the structure to which parallel spins first relaxed. With the two compared states relaxed and with the full k-points, this state lies 3.5 meV per Ce below parallel spins. The order that is lowest in the list was relaxed too, and ended clearly higher. The list leaves out further states, from −35 up.", "Parallel spins gain 40 meV per Ce by a distortion that changes the crystal's symmetry, to which an opposed order led, and the comparison allows for that. Much of that gain may come from another filling of the f orbitals, and not from the atoms' moves."]}}